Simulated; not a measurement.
{"formula": "Ir2Zn6Ga", "space_group": "C2/m", "property": "orbital make-up of the electronic states", "method": {"name": "r²SCAN, with Löwdin's projections of the states", "program": "our DFT code", "known_error": "In our tests on 61 crystals, our DFT code and VASP agreed within 0.05 eV on a centre and 1 point on a share nine times in ten, but another choice of orbitals often changes a share by 10 to 60% of itself, and typically moves a centre by 0.1 eV, or by 0.3 for an early metal's d and 0.7 for a metal's p."}, "notes": ["Our DFT code projects the states on free atoms' orbitals, made orthogonal by Löwdin's method, and our own script averages over energy, so counts and shares are approximate.", "A shell's centre is the mean energy of the middle 80% of its filled states, over all its element's atoms, and its marks are the means around their 10% and 90% points. Its count includes its share of the bonds, so a formally empty shell has one too.", "In our tests against measurement (in arXiv:1505.05245 and arXiv:2007.11150), r²SCAN put the d states of Zn and Cd 1.6 to 3.2 eV too high.", "Energies are from the Fermi level, and states are counted down to −12 eV, or −17 for Zn 3d, Ga 4s and Ga 4p. A shell may have gaps between its marks, so its centre is a mean and needn't be a level. Weight in a distant band can pull a mark far out, and the centre too.", "Densities of states are of both spins, and are converged to about 5%, except beside narrow peaks and in dips. Those at the Fermi level are averaged over about 0.1 eV, so beside a steep edge they take in its tail.", "These states are calculated without spin–orbit coupling, which would split Ir 5d."], "caution": "Some of these results are doubtful; see the notes after them.", "structure": {"cell": {"a": 11.973, "b": 3.792, "c": 5.858, "beta": 110.37}, "sites": [["Ir", "4i", 0.4466, 0, 0.6957], ["Zn", "4i", 0.1046, 0, 0.6524], ["Zn", "4i", 0.2268, 0, 0.3444], ["Zn", "4i", 0.326, 0, 0.9989], ["Ga", "2a", 0, 0, 0]], "relaxed_in": "r²SCAN", "starting_structure": "a calculated one from the Alexandria database"}, "values": {"filled_shells": {"Ir 5d": {"electrons_per_atom": 8.5, "centre_eV": -2.85, "lower_mark_eV": -5.7, "upper_mark_eV": -1.1}, "Zn 3d": {"electrons_per_atom": 10.0, "centre_eV": -7.81, "lower_mark_eV": -8.5, "upper_mark_eV": -7.2}, "Ga 4s": {"electrons_per_atom": 1.4, "centre_eV": -7.81, "lower_mark_eV": -10.6, "upper_mark_eV": -2.7}, "Ga 4p": {"electrons_per_atom": 2.8, "centre_eV": -4.95, "lower_mark_eV": -8.7, "upper_mark_eV": -1.4}}, "states_at_the_fermi_level_per_eV_per_atom": 0.3, "mean_states_per_eV_per_atom_in_ranges_from_the_fermi_level": {"−1.5 to 0 eV": 0.39, "−0.3 to 0 eV": 0.34, "0 to 0.3 eV": 0.29, "0 to 1.5 eV": 0.25}, "shares_at_the_fermi_level_percent": {"Ir 5d": 36, "Ga 4p": 10, "Ga 4s": 3, "Zn 3d": 2, "the rest": 50}, "states_at_the_fermi_level_per_eV_per_atom_of_its_element": {"Ir 5d": 0.49, "Zn 3d": 0.009, "Ga 4s": 0.078, "Ga 4p": 0.26}}, "ground_state": {"method": "r²SCAN", "program": "our DFT code", "energy_above_hull_meV_per_atom": 87, "magnetic_order": "none"}, "notes_on_the_results": {"notes": ["Within 1.5 eV of the Fermi level the density of states, per eV and atom and averaged over about 0.1 eV, is highest (0.57) at the lower end of that range. Within 1.5 eV of the Fermi level it is lowest (0.20) at +1.25 eV.", "The rest of the states lies in shells that aren't named, such as most elements' outer s, or in no orbital, as between the atoms. At the Fermi level it is so large that the named shells are a poor description. Most metals' empty p shells aren't projected on, so their neighbours' counts and shares take in part of that weight."]}, "run_times": {"this_property": ["Our DFT code, r²SCAN single point with density of states (9 atoms, 700 k-points, 3,888-point k-mesh for the density of states): 43 s on 16 vCPUs (AMD EPYC)."]}}